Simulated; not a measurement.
{"formula": "Mg2Ti7O15", "space_group": "P2_1/m", "property": "orbital make-up of the electronic states", "method": {"name": "r²SCAN+U (U = 1.4 eV on Ti), with Löwdin's projections of the states", "program": "our DFT code", "known_error": "In our tests on eleven compounds of Cr to Ni, VASP's U, which acts on other orbitals than our DFT code's, gave the d states 1 to 9 points more of the valence edge, in one made the lowest empty state another band's, and moved the d states' centre up by up to 0.4 eV and the anion's p down by up to 0.6 in the five where those were compared, while another choice of orbitals often changes a share by 10 to 60% of itself."}, "notes": ["Our DFT code projects the states on free atoms' orbitals, made orthogonal by Löwdin's method, and our own script averages over energy, so counts and shares are approximate.", "A shell's centre is the mean energy of the middle 80% of its filled states, over all its element's atoms, and its marks are the means around their 10% and 90% points. Its count includes its share of the bonds, so a formally empty shell has one too.", "What a shell has below the lowest energy that is counted, as in the 2s bands of N, O and F, is left out, so its count can be short.", "Energies are from the Fermi level, and states are counted down to −12 eV. A shell may have gaps between its marks, so its centre is a mean and needn't be a level. Weight in a distant band can pull a mark far out, and the centre too.", "The U lowers the filled states of the shell that it acts on and raises the empty ones, so these figures depend on its size.", "Densities of states are of both spins, and are converged to about 5%, except beside narrow peaks and in dips. Those at the Fermi level are averaged over about 0.1 eV, so beside a steep edge they take in its tail.", "The rest of the states lies in shells that aren't named, such as most elements' outer s, or in no orbital, as between the atoms. Most metals' empty p shells aren't projected on, so their neighbours' counts and shares take in part of that weight.", "The remaining notes are on the crystal's structure and ground state.", "r²SCAN+U can choose the wrong magnetic order, or give one to a crystal that really has none.", "A U can give moments to a compound with one d electron that really has none, as it does the metal SrVO₃, and VO₂, whose ions really pair."], "caution": "The crystal's structure or ground state is in some doubt; see the notes after the results.", "structure": {"cell": {"a": 5.231, "b": 10.017, "c": 10.608, "beta": 96.33}, "sites": [["Mg", "2e", 0.0085, 0.25, 0.3975], ["Mg", "2e", 0.6756, 0.25, 0.0656], ["Ti", "2e", 0.3426, 0.25, 0.7319], ["Ti", "4f", 0.1086, 0.5626, 0.3802], ["Ti", "4f", 0.2248, 0.0635, 0.9572], ["Ti", "4f", 0.4419, 0.5681, 0.7116], ["O", "2e", 0.0396, 0.25, 0.5949], ["O", "2e", 0.3662, 0.25, 0.9246], ["O", "2e", 0.7015, 0.25, 0.2592], ["O", "4f", 0.0755, 0.6129, 0.9836], ["O", "4f", 0.1506, 0.0672, 0.7716], ["O", "4f", 0.1881, 0.5642, 0.5625], ["O", "4f", 0.2557, 0.112, 0.3482], ["O", "4f", 0.4104, 0.6163, 0.318], ["O", "4f", 0.478, 0.0643, 0.1027]], "relaxed_in": "r²SCAN+U (U = 1.4 eV on Ti)", "starting_structure": "a calculated one from the Materials Project"}, "values": {"filled_shells": {"Ti 3d": {"electrons_per_atom": 2.0, "centre_eV": -5.94, "lower_mark_eV": -7.6, "upper_mark_eV": -1.6}, "O 2p": {"electrons_per_atom": 5.0, "centre_eV": -5.67, "lower_mark_eV": -7.5, "upper_mark_eV": -4.1}}, "states_at_the_fermi_level_per_eV_per_atom": 0.07, "mean_states_per_eV_per_atom_in_ranges_from_the_fermi_level": {"−1.5 to 0 eV": 0.056, "−0.3 to 0 eV": 0.12, "0 to 0.3 eV": 0.15, "0 to 1.5 eV": 0.82}, "shares_at_the_fermi_level_percent": {"Ti 3d": 90, "O 2p": 8, "the rest": 1}, "states_at_the_fermi_level_per_eV_per_atom_of_its_element": {"Ti 3d": 0.22, "O 2p": 0.009}}, "ground_state": {"method": "r²SCAN+U", "program": "our DFT code", "energy_above_hull_meV_per_atom": 0, "magnetic_order": "ferromagnetic"}, "notes_on_the_results": {"notes": ["Within 1.5 eV of the Fermi level the density of states, per eV and atom and averaged over about 0.1 eV, is highest (1.38) at +0.85 eV. Unaveraged, it is under 0.002, as in a gap or a very light band, from about −3.58 to −0.83 eV.", "The remaining notes are on the crystal's structure and ground state.", "The electrons with a U may settle in several states, and this is the lowest that a search found in this cell.", "The crystal comes out as a metal with its U, which suits insulators: a U favours moments, and an order of charges or orbitals that would open a gap can be missed."]}, "run_times": {"this_property": ["Our DFT code, r²SCAN+U single point with density of states (48 atoms, 112 k-points, 637-point k-mesh for the density of states, spin-polarised): 8.1 min on 16 vCPUs (AMD EPYC)."]}}